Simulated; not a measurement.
{"formula": "Zr5Si2Te", "space_group": "I4/mcm", "property": "surface energy and work function", "of": {"face": "(1 0 1)", "terminations": ["Zr, with Te at 0.35 Å beneath it as cut", "Si, with Zr at 0.65 Å beneath it as cut"]}, "method": {"name": "r²SCAN on a slab", "program": "dft", "known_error": "In our r²SCAN tests, work functions were 0.2 eV too low on average and up to 0.7 (37 faces of 16 crystals), and five elements' mean surface energies within 21% of measurement; compounds' are untested."}, "notes": ["The surface stress is rough: in our test on one face of a metal, it went from 0.8 to 1.9 N/m with the mesh and the thickness.", "The slab's two sides differ, so its energy and stress are their means, and any pair of numbers is in the order of the terminations.", "The slab is bare and stoichiometric. A learned potential (PET-OMat) chose its cut and starting positions, from which r²SCAN relaxed it, with its middle held. A reconstruction may have been missed, and no other thickness was tried.", "The values leave out spin–orbit coupling."], "values": {"mean_surface_energy_J_per_m2": 1.95, "work_function_eV": [3.15, 3.91], "mean_tensile_surface_stress_averaged_over_directions_N_per_m": 1.6, "outer_atoms_move_out_from_slab_middle_A": [{"Zr": -0.24}, {"Si": -0.07}]}, "structure": {"cell": {"a": 7.035, "c": 12.981}, "sites": [["Zr", "4c", 0, 0, 0], ["Zr", "16l", 0.1649, 0.6649, 0.141], ["Si", "8h", 0.3712, 0.8712, 0], ["Te", "4a", 0, 0, 0.25]], "relaxed_in": "r²SCAN", "starting_structure": "a guess, made by putting other elements into another crystal's structure, and relaxing or resizing it with learned potentials", "slab": {"atoms": 32, "thickness_A": 12.4, "surface_cell": {"a": 7.04, "b": 8.18, "gamma": 115.5}}}, "ground_state": {"method": "r²SCAN", "program": "dft", "energy_above_hull_meV_per_atom": 0, "magnetic_order": "none"}, "notes_on_the_results": {"notes": ["The cut breaks 28.9 Zr–Zr (3.20 to 3.72 Å), 13.5 Zr–Si (2.75 to 2.77 Å) and 9.6 Zr–Te (2.98 to 3.25 Å) bonds per nm², for the two new faces together.", "Another cut of this face gives 1.94 J/m², as the mean of its two sides.", "Another cut of this face gives 1.99 J/m²."]}, "run_times": {"this_property": ["The learned potential PET-OMat, first guess at the structure, which DFT may not use (16 atoms): 11 s on 4 vCPUs (Intel Xeon).", "The learned potential PET-OMat, screening and relaxations of candidate slabs, 3 runs (at most 112 atoms): from 50 s (1 face) to 2.9 min (13 faces) on 16 vCPUs, summing to 4.7 min.", "r²SCAN relaxation in a fixed cell, 7 runs (cell with vacuum): from 86 s (32 atoms, 36 k-points, 5 steps) to 8.7 min (96 atoms, 15 k-points, 6 steps) on 16 vCPUs (Intel Xeon), summing to 22 min.", "r²SCAN single point, 13 runs: from 35 s (16 atoms, 686 k-points) to 8.6 min (96 atoms, 28 k-points, cell with vacuum) on 16 vCPUs (Intel Xeon), summing to 31 min.", "Together these used 15 vCPU-hours.", "These runs were for 7 cuts of its faces together."]}}